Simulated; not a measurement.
{"formula": "Zr2Si", "space_group": "I4/mcm", "property": "electric field gradients and quadrupole couplings", "method": {"name": "r²SCAN", "program": "dft", "known_error": "In our tests on 74 crystals, 83 quadrupole couplings of various elements lay typically 10% from the measured ones, and within 25% four times in five, though small ones can be far off."}, "notes": ["The gradients are for atoms at rest. Vzz is the tensor's principal value of largest size. A coupling is the size of eQVzz/h, for the isotope's tabulated quadrupole moment Q (Stone, IAEA, INDC(NDS)-0833, 2021)."], "caution": "Some of these results are doubtful; see the notes after them.", "values": {"sites": {"Zr": {"Vzz_1e21_V_per_m2": 4.56, "asymmetry": 0.05, "Vzz_axis": "at right angles to c (towards a neighbouring Zr)", "isotope": "91Zr", "quadrupole_coupling_size_MHz": 19.4, "highest_NQR_line_MHz": 5.82}, "Si": {"Vzz_1e21_V_per_m2": 4.74, "asymmetry": 0.0}}}, "structure": {"cell": {"a": 6.628, "c": 5.298}, "sites": [["Zr", "8h", 0.1576, 0.6576, 0], ["Si", "4a", 0, 0, 0.25]], "relaxed_in": "r²SCAN", "starting_structure": "a measured one from the Crystallography Open Database"}, "ground_state": {"method": "r²SCAN", "program": "dft", "energy_above_hull_meV_per_atom": 0, "magnetic_order": "none"}, "notes_on_the_results": {"notes": ["At Si, a coarser mesh of k-points may change the gradient by up to a quarter, or by 0.04 × 10²¹ V/m² where it is small."]}, "run_times": {"this_property": ["r²SCAN single point with electric field gradients (6 atoms, 16×16×16 k-mesh): 11 s on 16 vCPUs (AMD EPYC).", "r²SCAN single point with electric field gradients (6 atoms, 12×12×12 k-mesh): 12 s on 4 vCPUs (AMD EPYC).", "Together these used 3.7 vCPU-minutes."]}}